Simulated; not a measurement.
{"formula": "K7O2BrCl2", "space_group": "I4/mmm", "property": "band gap", "method": {"name": "HSE06, without phonons or spin–orbit coupling, but for the values that name the coupling", "program": "dft", "known_error": "In our tests on 150 semiconductors to which it gave 1 to 4 eV, HSE06 missed the measured gap by 0.3 eV on average, and was up to about 1 eV too narrow in ionic ones."}, "values": {"band_gap_eV": 2.16, "gap_type": "direct", "valence_top_at": "Γ", "conduction_bottom_at": "Γ", "least_direct_gap_eV": 2.16, "band_gap_with_spin_orbit_eV": 2.15}, "structure": {"cell": {"a": 5.094, "c": 25.925}, "sites": [["K", "2a", 0, 0, 0], ["K", "4e", 0, 0, 0.1965], ["K", "8g", 0, 0.5, 0.0986], ["O", "4e", 0, 0, 0.1004], ["Br", "2b", 0, 0, 0.5], ["Cl", "4e", 0, 0, 0.317]], "relaxed_in": "r²SCAN+rVV10", "starting_structure": "a calculated one from the Alexandria database"}, "ground_state": {"method": "r²SCAN+rVV10", "program": "dft", "energy_above_hull_meV_per_atom": 21, "band_gap_eV": 1.23, "magnetic_order": "none"}, "notes_on_the_results": {"notes": ["The gap with spin–orbit coupling is HSE06's, less the 0.01 eV that the coupling takes from the gap in r²SCAN on this structure."]}, "run_times": {"this_property": ["HSE06 single point with band energies (12 atoms, 64 k-points, bands at 1 k-point): 13 s on 16 vCPUs (AMD EPYC).", "r²SCAN single point, 2 runs (12 atoms): 7 s (25 k-points) and 7 s (100 k-points) on 4 vCPUs.", "r²SCAN single point with band energies, 2 runs (12 atoms, 25 k-points): 13 s (bands at 3 k-points) and 14 s (bands at 31 k-points) on 4 vCPUs (Intel Xeon).", "r²SCAN+SOC single point with band energies (12 atoms, 25 k-points, with a search for the band edges over many further k-points): 13 s on 16 vCPUs (Intel Xeon).", "Together these used 9.7 vCPU-minutes.", "Of these, the runs added for a study of the band edges with spin–orbit coupling (methods run: r²SCAN, r²SCAN+SOC) used 6.2 vCPU-minutes.", "A calculation may also rest on runs that weren't added for it."]}}